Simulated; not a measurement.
{"formula": "CsBrF6", "space_group": "R-3", "property": "relaxed structure and formation energy", "method": {"name": "r²SCAN", "program": "dft", "known_error": "On oxides and halides in our tests, it missed measured formation enthalpies by 0.07 eV per atom and volumes by 1% on average. Its competing phases and elements may have used one too. Put on one zero, their energies agreed within 0.13 meV per atom in nine of ten, but about one magnetic run in fifty ended in another state."}, "notes": ["A learned potential took the relaxation's first steps, and DFT finished it. No distortion of lower symmetry was looked for, except any that an order of spins or orbitals brings, so the crystal may be unstable against one.", "The hull is built from a list of measured and predicted phases of these elements, in the same method. Most of those were relaxed by a learned potential and then loosely by DFT, which in a few left the potential's cell as it was.", "The formation energy is relative to bcc Cs, solid Br₂ and F₂ molecules.", "Our list of phases has no other structure of this formula, so none was compared.", "The gap of a halide in r²SCAN is typically 25 to 35% too narrow, by our tests."], "values": {"formation_energy_eV_per_atom": -1.589, "energy_above_hull_meV_per_atom": 0, "cohesive_energy_eV_per_atom": 2.5, "band_gap_eV": 4.33, "gap_is_direct": true, "least_direct_gap_eV": 4.33, "density_g_per_cm3": 3.78, "volume_Å3_per_atom": 17.97, "magnetic_order": "none", "dimensions_of_bonding": 3, "is_polar": false, "nearest_neighbours_Å": {"Br–F": 1.88, "Cs–F": 3.13}, "neighbours": {"Cs": "12 F (6 at 3.13 and 6 at 3.28 Å) [distorted CsF₁₂ cuboctahedron]", "Br": "6 F at 1.88 Å [BrF₆ octahedron]", "F": "1 Br at 1.88 Å and 2 Cs at 3.13 and 3.28 Å"}, "lowest_mixture_of_other_formulas": [{"formula": "CsBr2F11", "space_group": "Ibam", "share_of_atoms": 0.583, "formation_energy_eV_per_atom": -1.319, "structure_is_from": "Alexandria"}, {"formula": "Cs2BrF7", "space_group": "C2/c", "share_of_atoms": 0.417, "formation_energy_eV_per_atom": -1.804, "structure_is_from": "Alexandria"}], "energy_above_that_mixture_meV_per_atom": -68}, "measured": ["Measured at an unlisted temperature: a = 7.799 Å and c = 7.963 Å (Angewandte Chemie (German Edition) 101, 1528, 1989; COD 1541189). The relaxed volume is 2.8% larger. In the measured cell, the relaxed fractional coordinates put every atom within 0.03 Å of its measured place.", "Measured: volume 17.48 Å³/atom (diffraction)."], "structure": {"cell": {"a": 7.886, "c": 8.006}, "sites": [["Cs", "3a", 0, 0, 0], ["Br", "3b", 0, 0, 0.5], ["F", "18f", 0.0521, 0.2139, 0.6377]], "relaxed_in": "r²SCAN", "before_relaxation": {"source": "a measured one from the Crystallography Open Database", "space_group": "R-3", "cell": {"a": 7.799, "c": 7.963}, "sites": [["Cs", "3a", 0, 0, 0], ["Br", "3b", 0, 0, 0.5], ["F", "18f", 0.0547, 0.2142, 0.6364]]}}, "notes_on_the_results": {"notes": ["The relaxed crystal is itself among the listed phases, one from the Materials Project, and the Materials Project or the COD lists a sample in its space group.", "No moments survive from a start with parallel spins.", "The band gap is direct, at the zone-boundary point k = (0.5, 0, 0.5). Here k is in the reciprocal axes of the conventional cell."]}, "run_times": {"relaxation_and_ground_state": ["r²SCAN single point, 2 runs (8 atoms): 6 s (81 k-points, spin-polarised) and 7 s (275 k-points) on 4 vCPUs (AMD EPYC).", "r²SCAN relaxation (8 atoms, 81 k-points, 5 steps): 7 s on 4 vCPUs (AMD EPYC).", "r²SCAN single point with band energies, 2 runs (8 atoms, 81 k-points): 5 s (bands at 7 k-points) and 7 s (bands at 80 k-points) on 4 vCPUs (AMD EPYC).", "Together these used 2.1 vCPU-minutes."]}}